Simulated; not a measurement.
{"series": "on β-Si₃N₄(0001) with 6.0 NH₂ and 6.0 NH per nm²: a precursor of P binds at N–H and loses Cl as HCl", "what_changes": "the rest of the precursor", "about": "These values are gathered from the members' own records, and the series may have further members that aren't given here. A pair of members is compared in the methods that have both. The methods disagree on it if two put it in opposite orders, each by more than any stated margin, and it's otherwise too close to tell if one is within that margin. Signs are counted likewise. A percentage is null where the mean size is within the margin. Agreement between methods doesn't show that they're right.", "quantities": [{"quantity": "the barrier from the lowest earlier minimum on the surface to the saddle, in eV"}, {"quantity": "the saddle's energy from the gas, in eV"}, {"quantity": "the adsorption energy, in eV", "methods_and_checks": ["Plane-wave PAW DFT on slabs in VASP 6.6.1, with no zero-point terms. A learned potential proposed the structures, r²SCAN+rVV10 converged them, and any other method is a single point on those. This sort of step missed our check against measurements. Against 4 measured apparent activation energies, of silanes with silica's OH and of water with Al–CH₃, with zero-point terms added, r²SCAN+rVV10 was off by 0.27 eV on average (31% of their mean size), and too low in 2. On the same structures the error was 0.26 eV (30%) in HSE06-D3(BJ), 0.28 eV (33%) in rev-vdW-DF2, 0.48 eV (56%) in RPBE. Of 5 differences over 0.3 eV between those cases, r²SCAN+rVV10 had the right sign in 3, and was off by 0.45 eV (55%) on average. One reference was measured in supercritical CO₂, and one is our slope through two measured rates. No barrier of a metal precursor, or on a nitride, was checked. As a rough test of energies, one molecule's ligand exchanges in r²SCAN+rVV10 released this share of a whole cycle's measured heat, which includes the film's condensation: 72% for Al₂O₃. These checks, and any counts of repeated searches, are from calculations in our DFT code, another code. On our DFT code's structures for 81 cases, VASP's barriers and energies differed from that code's by a mean 0.016 eV in r²SCAN+rVV10 (1.4% of their mean size), by 0.009 eV or less in HSE06-D3(BJ) and RPBE (under 1%), and by 0.031 eV in rev-vdW-DF2 (3%). In the 38 quickest of 64 cases that were repeated whole, r²SCAN+rVV10's values differed by a median 0.013 eV (1%). But three of those searches ended with another path or site, and had values up to fourfold, or 1.5 eV, apart. RPBE has no dispersion term, so can put a state that dispersion binds, as it does a large adsorbed molecule, far too high. The methods' agreement is therefore also counted without it. A value “on a cluster” is a hybrid's on the slab, corrected to the named method on a cluster that is cut from it, and so isn't independent of that hybrid's."], "members": [{"member": "PCl₃", "r²SCAN+rVV10": -0.82, "CCSD(T) on a cluster": -0.83, "HSE06-D3(BJ)": -0.85, "rev-vdW-DF2": -0.76, "RPBE": 0.26, "ωB97M-V on a cluster": -0.82}, {"member": "POCl₃", "note": "Its own record lists a doubt.", "HSE06-D3(BJ)": -0.51, "rev-vdW-DF2": -0.4, "RPBE": 0.23, "ωB97M-V on a cluster": -0.48}]}, {"quantity": "the reaction energy, in eV", "methods_and_checks": ["Plane-wave PAW DFT on slabs in VASP 6.6.1, with no zero-point terms. A learned potential proposed the structures, r²SCAN+rVV10 converged them, and any other method is a single point on those. This sort of step missed our check against measurements. Against 4 measured apparent activation energies, of silanes with silica's OH and of water with Al–CH₃, with zero-point terms added, r²SCAN+rVV10 was off by 0.27 eV on average (31% of their mean size), and too low in 2. On the same structures the error was 0.26 eV (30%) in HSE06-D3(BJ), 0.28 eV (33%) in rev-vdW-DF2, 0.48 eV (56%) in RPBE. Of 5 differences over 0.3 eV between those cases, r²SCAN+rVV10 had the right sign in 3, and was off by 0.45 eV (55%) on average. One reference was measured in supercritical CO₂, and one is our slope through two measured rates. No barrier of a metal precursor, or on a nitride, was checked. As a rough test of energies, one molecule's ligand exchanges in r²SCAN+rVV10 released this share of a whole cycle's measured heat, which includes the film's condensation: 72% for Al₂O₃. These checks, and any counts of repeated searches, are from calculations in our DFT code, another code. On our DFT code's structures for 81 cases, VASP's barriers and energies differed from that code's by a mean 0.016 eV in r²SCAN+rVV10 (1.4% of their mean size), by 0.009 eV or less in HSE06-D3(BJ) and RPBE (under 1%), and by 0.031 eV in rev-vdW-DF2 (3%). In the 38 quickest of 64 cases that were repeated whole, r²SCAN+rVV10's values differed by a median 0.013 eV (1%). But three of those searches ended with another path or site, and had values up to fourfold, or 1.5 eV, apart. RPBE has no dispersion term, so can put a state that dispersion binds, as it does a large adsorbed molecule, far too high. The methods' agreement is therefore also counted without it. A value “on a cluster” is a hybrid's on the slab, corrected to the named method on a cluster that is cut from it, and so isn't independent of that hybrid's."], "members": [{"member": "PCl₃", "r²SCAN+rVV10": -0.51, "CCSD(T) on a cluster": -0.71, "HSE06-D3(BJ)": -0.65, "rev-vdW-DF2": -0.45, "RPBE": 0.0, "ωB97M-V on a cluster": -0.67}, {"member": "POCl₃", "note": "Its own record lists a doubt.", "r²SCAN+rVV10": -0.98, "HSE06-D3(BJ)": -1.14, "rev-vdW-DF2": -0.89, "RPBE": -0.35, "ωB97M-V on a cluster": -1.1}], "agreement": {"margin": 0.03, "all methods but CCSD(T) on a cluster and RPBE and ωB97M-V on a cluster": {"on_each_member's_sign": {"agree": 2, "disagree": 0}, "on_each_pair's_order": {"agree": 1, "disagree": 0}}, "all methods": {"on_each_member's_sign": {"agree": 1, "disagree": 0, "too_close_to_tell": 1}, "on_each_pair's_order": {"agree": 1, "disagree": 0}}, "HSE06-D3(BJ) against r²SCAN+rVV10": {"on_each_member's_sign": {"agree": 2, "disagree": 0}, "on_each_pair's_order": {"agree": 1, "disagree": 0}, "mean_difference": -0.15, "mean_absolute_difference_as_percent_of_the_mean_size": 20.1, "mean_absolute_difference_in_changes_between_members_as_percent_of_their_mean_size": 4.3}, "rev-vdW-DF2 against r²SCAN+rVV10": {"on_each_member's_sign": {"agree": 2, "disagree": 0}, "on_each_pair's_order": {"agree": 1, "disagree": 0}, "mean_difference": 0.075, "mean_absolute_difference_as_percent_of_the_mean_size": 10.1, "mean_absolute_difference_in_changes_between_members_as_percent_of_their_mean_size": 6.4}, "RPBE against r²SCAN+rVV10": {"on_each_member's_sign": {"agree": 1, "disagree": 0, "too_close_to_tell": 1}, "on_each_pair's_order": {"agree": 1, "disagree": 0}, "mean_difference": 0.57, "mean_absolute_difference_as_percent_of_the_mean_size": 76.5, "mean_absolute_difference_in_changes_between_members_as_percent_of_their_mean_size": 25.5}, "ωB97M-V on a cluster against r²SCAN+rVV10": {"on_each_member's_sign": {"agree": 2, "disagree": 0}, "on_each_pair's_order": {"agree": 1, "disagree": 0}, "mean_difference": -0.14, "mean_absolute_difference_as_percent_of_the_mean_size": 18.8, "mean_absolute_difference_in_changes_between_members_as_percent_of_their_mean_size": 8.5}}}]}